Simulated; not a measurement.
{"formula": "ReO3Cl", "space_group": "P2_1/c", "property": "phonon spectrum", "method": {"name": "harmonic phonons by finite displacements in r²SCAN+rVV10", "program": "The DFT code for the forces and phonopy 4.13 for the interpolation, with our own scripts for the force constants and sums", "known_error": "In our tests of r²SCAN on insulators without moments, the highest optical frequency at Γ, without any longitudinal shift, was typically 1.3% from the measured one (91 crystals) and the entropy at 298 K 1.2% (62), with nine in ten within about 6 and 4%, but one soft polar mode was 30% too low."}, "notes": ["The force constants are from frozen waves at 8 distinct wavevectors, on a superlattice that is at least 11 Å across.", "The LO–TO splitting is from Born charges and ε∞ found by perturbation theory with r²SCAN.", "The sums over the modes are given whether or not the crystal survives to each temperature, and leave out anharmonicity and thermal expansion.", "The low modes, which move whole molecules or free atoms against one another, weren't tested against measurement.", "An instability between the calculated wavevectors could be missed, as could a weak one to a uniform strain.", "The Debye temperature is that of a Debye spectrum with the same mean frequency, and can lie far from the usual one, which rests on the sound waves.", "Wavevectors q are in the reciprocal axes of the conventional cell.", "The values leave out spin–orbit coupling.", "The remaining notes are on the crystal's structure and ground state.", "In a crystal of molecules, the gap in r²SCAN+rVV10 was typically 35 to 45% narrower than by G₀W₀ in our tests."], "caution": "Some of these results are doubtful; see the notes after them.", "values": {"has_imaginary_modes": false, "highest_frequency_cm-1": 1045, "optical_frequencies_at_gamma_cm-1": [30, 42, 46, 52, 52, 55, 61, 68, 70, 72, 73, 73, 84, 92, 110, 111, 136, 143, 153, 160, 162, 168, 173, 183, 190, 219, 230, 230, 235, 319, 324, 330, 334, 360, 360, 363, 367, 368, 374, 375, 378, 436, 437, 440, 446, 964, 966, 973, 976, 987, 992, 992, 1000, 1031, 1037, 1039, 1045], "frequencies_at_zone_boundary_cm-1": {"q = (0, 1/2, 0)": [18, 18, 29, 29, 37, 37, 52, 52, 56, 56, 66, 66, 71, 71, 83, 83, 99, 99, 123, 123, 157, 157, 160, 160, 170, 170, 198, 198, 210, 210, 230, 230, 325, 325, 331, 331, 361, 361, 367, 367, 368, 368, 377, 377, 438, 438, 446, 446, 966, 966, 980, 980, 993, 993, 999, 999, 1035, 1035, 1045, 1045], "q = (0, 0, 1/2)": [24, 24, 25, 25, 44, 44, 51, 51, 56, 56, 60, 60, 86, 86, 98, 98, 104, 104, 121, 121, 132, 132, 158, 158, 176, 176, 196, 196, 211, 211, 233, 233, 323, 323, 332, 332, 362, 362, 366, 366, 370, 370, 377, 377, 436, 436, 443, 443, 971, 971, 985, 985, 988, 988, 1005, 1005, 1036, 1036, 1041, 1041], "q = (1/2, 0, 1/2)": [32, 32, 40, 40, 44, 44, 49, 49, 56, 56, 63, 63, 91, 91, 95, 95, 102, 102, 121, 121, 131, 131, 153, 153, 177, 177, 201, 201, 212, 212, 230, 230, 324, 324, 327, 327, 360, 360, 366, 366, 369, 369, 377, 377, 438, 438, 452, 452, 972, 972, 980, 980, 982, 982, 993, 993, 1038, 1038, 1042, 1042], "q = (0, 1/2, 1/2)": [32, 32, 34, 34, 41, 41, 45, 45, 52, 52, 53, 53, 91, 91, 95, 95, 111, 111, 115, 115, 144, 144, 147, 147, 192, 192, 192, 192, 214, 214, 215, 215, 329, 329, 329, 329, 362, 362, 365, 365, 372, 372, 374, 374, 440, 440, 442, 442, 974, 974, 983, 983, 992, 992, 1000, 1000, 1039, 1039, 1039, 1039], "q = (1/2, 1/2, 1/2)": [35, 35, 40, 40, 44, 44, 50, 50, 57, 57, 62, 62, 94, 94, 94, 94, 108, 108, 112, 112, 140, 140, 145, 145, 196, 196, 197, 197, 211, 211, 213, 213, 325, 325, 328, 328, 362, 362, 367, 367, 371, 371, 374, 374, 442, 442, 447, 447, 973, 973, 982, 982, 984, 984, 990, 990, 1040, 1040, 1041, 1041], "q = (1/2, 0, 0)": [37, 39, 41, 41, 46, 50, 54, 56, 57, 60, 61, 64, 80, 88, 88, 89, 93, 101, 109, 116, 135, 151, 158, 172, 179, 182, 184, 186, 212, 225, 227, 237, 319, 322, 333, 334, 357, 362, 364, 366, 367, 372, 373, 380, 437, 438, 447, 451, 965, 967, 973, 983, 985, 988, 993, 1001, 1037, 1039, 1042, 1042], "q = (1/2, 1/2, 0)": [43, 43, 47, 47, 49, 49, 51, 51, 56, 56, 63, 63, 82, 82, 93, 93, 96, 96, 105, 105, 150, 150, 164, 164, 182, 182, 199, 199, 202, 202, 227, 227, 321, 321, 334, 334, 362, 362, 364, 364, 370, 370, 376, 376, 442, 442, 445, 445, 966, 966, 979, 979, 989, 989, 995, 995, 1039, 1039, 1041, 1041]}, "dispersion_cm-1": {"(ζ, 0, 0)": {"ζ = 0": [0, 0, 0, 30, 42, 46, 52, 53, 55, 61, 68, 70, 72, 73, 73, 84, 92, 110, 112, 136, 143, 153, 160, 162, 168, 173, 183, 192, 219, 230, 230, 235, 319, 324, 331, 334, 360, 361, 363, 367, 368, 374, 375, 378, 436, 437, 445, 446, 966, 967, 973, 976, 992, 992, 1000, 1006, 1031, 1039, 1042, 1045], "ζ = 1/4*": [21, 24, 33, 42, 45, 46, 49, 50, 54, 60, 63, 69, 75, 81, 84, 94, 98, 101, 115, 127, 136, 149, 155, 163, 175, 180, 182, 187, 216, 228, 228, 236, 318, 327, 328, 334, 359, 363, 363, 368, 369, 369, 375, 376, 436, 438, 446, 449, 965, 967, 975, 981, 987, 993, 993, 1004, 1035, 1039, 1042, 1043], "ζ = 1/2": [37, 39, 41, 41, 46, 50, 54, 56, 57, 60, 61, 64, 80, 88, 88, 89, 93, 101, 109, 116, 135, 151, 158, 172, 179, 182, 184, 186, 212, 225, 227, 237, 319, 322, 333, 334, 357, 362, 364, 366, 367, 372, 373, 380, 437, 438, 447, 451, 965, 967, 973, 983, 985, 988, 993, 1001, 1037, 1039, 1042, 1042]}, "(0, ζ, 0)": {"ζ = 0": [0, 0, 0, 30, 42, 46, 52, 53, 55, 61, 68, 70, 72, 73, 73, 84, 92, 110, 111, 136, 144, 153, 160, 162, 168, 173, 183, 190, 219, 230, 232, 235, 319, 326, 329, 334, 360, 360, 363, 367, 368, 374, 376, 378, 436, 440, 446, 446, 964, 966, 973, 987, 991, 992, 999, 1000, 1031, 1037, 1045, 1045], "ζ = 1/4*": [9, 15, 19, 26, 42, 42, 52, 53, 57, 58, 66, 69, 70, 72, 76, 89, 89, 107, 114, 132, 149, 155, 160, 163, 168, 177, 182, 196, 214, 224, 230, 232, 321, 328, 328, 333, 359, 362, 363, 367, 368, 373, 375, 378, 436, 439, 446, 446, 965, 966, 975, 985, 991, 993, 999, 1000, 1032, 1036, 1045, 1045], "ζ = 1/2": [18, 18, 29, 29, 37, 37, 52, 52, 56, 56, 66, 66, 71, 71, 83, 83, 99, 99, 123, 123, 157, 157, 160, 160, 170, 170, 198, 198, 210, 210, 230, 230, 325, 325, 331, 331, 361, 361, 367, 367, 368, 368, 377, 377, 438, 438, 446, 446, 966, 966, 980, 980, 993, 993, 999, 999, 1035, 1035, 1045, 1045]}, "(0, 0, ζ)": {"ζ = 0": [0, 0, 0, 30, 42, 46, 52, 53, 55, 61, 68, 70, 72, 73, 73, 84, 92, 110, 111, 136, 143, 153, 160, 162, 168, 173, 183, 192, 219, 230, 232, 235, 319, 324, 330, 334, 360, 361, 363, 367, 368, 375, 377, 378, 436, 437, 440, 446, 966, 973, 976, 982, 992, 992, 1000, 1013, 1031, 1037, 1039, 1045], "ζ = 1/4*": [10, 13, 24, 35, 37, 42, 52, 53, 57, 59, 63, 64, 75, 83, 84, 89, 98, 108, 114, 131, 138, 143, 159, 161, 167, 179, 187, 193, 212, 226, 231, 235, 321, 324, 330, 333, 361, 361, 364, 366, 369, 375, 375, 378, 436, 437, 441, 445, 968, 975, 977, 984, 990, 992, 1001, 1010, 1033, 1038, 1038, 1044], "ζ = 1/2": [24, 24, 25, 25, 44, 44, 51, 51, 56, 56, 60, 60, 86, 86, 98, 98, 104, 104, 121, 121, 132, 132, 158, 158, 176, 176, 196, 196, 211, 211, 233, 233, 323, 323, 332, 332, 362, 362, 366, 366, 370, 370, 377, 377, 436, 436, 443, 443, 971, 971, 985, 985, 988, 988, 1005, 1005, 1036, 1036, 1041, 1041]}}, "density_of_states": {"bin_width_cm-1": 100, "percent_of_modes": [28, 18, 7, 20, 7, 0, 0, 0, 0, 13, 7]}, "mean_frequency_cm-1": 360, "mean_frequency_by_element_cm-1": {"Re": 177, "O": 474, "Cl": 203}, "debye_temperature_of_the_mean_frequency_K": 691, "widest_gap_cm-1": 512, "branch_groups": [{"branches": 32, "range_cm-1": [0, 237], "kinetic_energy_percent": {"O": 43, "Re": 30, "Cl": 27}}, {"branches": 4, "range_cm-1": [318, 335], "kinetic_energy_percent": {"O": 78, "Cl": 18}}, {"branches": 8, "range_cm-1": [357, 380], "kinetic_energy_percent": {"O": 95}}, {"branches": 4, "range_cm-1": [436, 452], "kinetic_energy_percent": {"Cl": 67, "Re": 23}}, {"branches": 8, "range_cm-1": [964, 1014], "kinetic_energy_percent": {"O": 89, "Re": 11}}, {"branches": 4, "range_cm-1": [1031, 1045], "kinetic_energy_percent": {"O": 97}}], "zero_point_energy_meV_per_atom": 67.0, "vibrational_free_energy_meV_per_atom": {"50 K": 66, "100 K": 62, "200 K": 44, "298 K": 19, "600 K": -94, "1000 K": -298}, "vibrational_entropy_J_per_K_mol_atoms": {"50 K": 5.2, "100 K": 11.5, "200 K": 21.2, "298 K": 28.2, "600 K": 42.8, "1000 K": 54.7}, "isochoric_heat_capacity_J_per_K_mol_atoms": {"50 K": 6.9, "100 K": 11.4, "200 K": 16.4, "298 K": 18.9, "600 K": 22.6, "1000 K": 24.0}, "isochoric_specific_heat_at_298_K_J_per_g_K": 0.351, "mean_on_site_force_constant_N_per_m": {"Re": 1154, "O": 337, "Cl": 131}, "rms_displacement_along_one_axis_at_298_K_Å": null, "rms_displacement_along_one_axis_at_0_K_Å": {"Re": 0.041, "O": 0.072, "Cl": 0.065}, "rms_displacement_by_axis_at_298_K_Å": null}, "structure": {"cell": {"a": 5.529, "b": 8.774, "c": 8.801, "beta": 123.32}, "sites": [["Re", "4e", 0.074, 0.2255, 0.269], ["O", "4e", 0.0748, 0.1688, 0.4541], ["O", "4e", 0.1982, 0.0925, 0.8095], ["O", "4e", 0.2755, 0.7293, 0.4104], ["Cl", "4e", 0.3509, 0.0677, 0.2306]], "relaxed_in": "r²SCAN+rVV10", "starting_structure": "a calculated one from the Materials Project"}, "ground_state": {"method": "r²SCAN+rVV10", "program": "dft", "energy_above_hull_meV_per_atom": 0, "magnetic_order": "none"}, "notes_on_the_results": {"notes": ["The optical frequencies at Γ are without the shift of the longitudinal modes, which takes none above the highest.", "The zone's boundary is listed only where a wave doubles the cell. The softest mode there has 70% of its kinetic energy on Re, 20% on O and 11% on Cl.", "In the interpolation, a few waves near zero frequency give 13% of the atoms' mass-weighted mean square displacement when warm. So the displacements at 298 K are unsettled and may be far off, and those at 0 K and the sums at 50 to 200 K are less sure than the rest.", "The displacements at 0 K are rough, since they rest on long waves that slide layers, chains or molecules past one another.", "The dispersion's lines are in the reciprocal axes of the conventional cell, and run from Γ up to the wave that doubles the primitive cell. A point with * is interpolated, which is least sure for the lowest branches, and can make a real mode imaginary. At ζ = 0 the longitudinal modes have their shift for that direction. Here the interpolation may well make the lowest modes too soft."]}, "run_times": {"this_property": ["r²SCAN+rVV10 single point (20 atoms, 32 k-points): 20 s on 4 vCPUs (Intel Xeon).", "r²SCAN+rVV10 single point, 138 runs: from 5 s (20 atoms, 32 k-points) to 31 s (40 atoms, 16 k-points) on 16 vCPUs, summing to 39 min.", "r²SCAN DFPT permittivity and Born charges with their ground state (20 atoms, 24 k-points, further k-points of its own for the field's response): 21 s on 16 vCPUs (Intel Xeon).", "phonopy, phonon spectrum and thermal properties from given force constants (20 atoms): 7 s on 4 vCPUs (AMD EPYC).", "phonopy, phonon density of states from given force constants (20 atoms): 4 s on 4 vCPUs (AMD EPYC).", "phonopy, phonon dispersion from given force constants (20 atoms): 2 s on 4 vCPUs (AMD EPYC).", "Together these used 11 vCPU-hours."]}}